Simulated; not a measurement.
{"formula": "CsTcF5", "space_group": "Pmc2_1", "property": "altermagnetism and spin splitting", "method": {"name": "r²SCAN", "program": "dft", "known_error": "Its classing of a given order agreed with a second analysis for all 137 antiferromagnets in our tests, and r²SCAN overstated the largest splitting by 40% in the one metal that we set against photoemission (Yang et al., arXiv:2405.12575)."}, "notes": ["These values belong to the calculated collinear order, which may well not be the real one, and another order would have others.", "The splittings leave out spin–orbit coupling, and are between each band and the same band of the other spin at its k-point. A mean splitting is over a mesh of 251 k-points that is skewed to keep off the planes where symmetry allows no splitting. Bands are paired in order of energy, which understates a splitting where they cross.", "The remaining notes are on the crystal's structure and ground state.", "r²SCAN can choose the wrong magnetic order, or give one to a crystal that really has none."], "caution": "Some of these results are doubtful; see the notes after them.", "structure": {"cell": {"a": 5.689, "b": 8.308, "c": 11.002}, "sites": [["Cs", "2a", 0, 0.1076, 0], ["Cs", "2b", 0.5, 0.3367, 0.334], ["Tc", "2a", 0, 0.432, 0.615], ["Tc", "2b", 0.5, 0.1473, 0.7285], ["F", "2a", 0, 0.2531, 0.5052], ["F", "2a", 0, 0.394, 0.2307], ["F", "2b", 0.5, 0.1271, 0.5549], ["F", "2b", 0.5, 0.1802, 0.9006], ["F", "4c", 0.2382, 0.4627, 0.0263], ["F", "4c", 0.2506, 0.3225, 0.7188], ["F", "4c", 0.2616, 0.0108, 0.2429]], "relaxed_in": "r²SCAN", "starting_structure": "a guess, made by putting other elements into another crystal's structure, and relaxing or resizing it with learned potentials"}, "values": {"is_altermagnet": true, "largest_spin_moment_within_a_sphere_μB": 1.64, "wave_type": "d", "mean_splitting_in_the_top_1_eV_of_filled_states_eV": 0.001, "mean_splitting_in_the_bottom_1_eV_of_empty_states_eV": 0.0, "largest_splitting_in_those_filled_states_eV": 0.005, "is_clearly_below_other_sorts_of_order": false, "best_other_order_less_best_altermagnet_meV_per_magnetic_atom": null}, "ground_state": {"method": "r²SCAN", "program": "dft", "energy_above_hull_meV_per_atom": 0, "magnetic_order": "antiferromagnetic"}, "notes_on_the_results": {"notes": ["In the calculated order, spins are opposed in all of the Tc1–Tc2 pairs at 3.90 Å and in all of the Tc1–Tc1 pairs at 5.62 Å. An element's sites are numbered as they come in the structure. The real crystal's pattern can be another.", "It is an altermagnet, of d-wave type. No translation or inversion takes one spin's atoms to the other's, but a twofold screw rotation does. So the two spins' bands are split, with a sign that changes across two surfaces through Γ. Of the orders that were searched, the best that isn't an altermagnet came out no higher than it. That compares the best order of each sort on the structure and k-points of the search's rougher runs, and so leaves out what each gains by relaxing. An order that alternates from cell to cell is no altermagnet. For each of the 7 distinct ways to double the cell, the one that is most like this order was also run, with no atom moved from this order's own relaxed structure. The lowest of those, which alternates across the (011) planes, lies within 0.5 meV per Tc of it, which is too close to rank.", "The remaining notes are on the crystal's structure and ground state.", "The crystal's relaxation moved far from the starting structure.", "Learned potentials relaxed some other structures of this formula and put them higher, and DFT didn't calculate them, so one may still be lower.", "Without a U, the gap in r²SCAN of a compound with moments on an open d shell can be several times too narrow."]}, "run_times": {"this_property": ["r²SCAN single point with band energies (28 atoms, 90 k-points, bands at 125 k-points, spin-polarised): 1.7 min on 16 vCPUs (Intel Xeon).", "r²SCAN single point, 8 runs (spin-polarised): from 34 s (28 atoms, 64 k-points) to 2.3 min (56 atoms, 32 k-points) on 16 vCPUs (Intel Xeon), summing to 12 min.", "Together these used 3.6 vCPU-hours."]}}